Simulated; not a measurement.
{"property": "segregation of a dopant, solute or vacancy to a planar fault", "host": "Al", "host_structure": "fcc", "fault": "coherent twin boundary on (1 1 1)", "guest": "Hf on a site of Al", "series": ["Guests on sites of Al at the coherent twin boundary on (1 1 1) in fcc Al"], "definition": "A segregation energy is that of the cell with the guest at a site, less that with it at the reference, 9.2 Å from the fault's middle. A negative one means that the fault binds the guest.", "method": "r²SCAN in VASP 6.6.1, with plane waves and PAW, in a fixed periodic cell of 192 sites, in which the faults lie 18 Å apart and the guest 9.8 Å from its images. The learned potential PET-MAD, which knows no charge, relaxed 15 starts, with the guest or its neighbours pushed off each site. r²SCAN relaxed every atom, from each ideal site, with no shake to break a start's symmetry. It took the PAW files Al and Hf_sv_GW, and our own optimiser moved the atoms. Any Bader charges are critic2's, on VASP's grid, and any moments are within the PAW spheres. The plane waves had a cutoff of 390 eV, with Gaussian smearing of 0.2 eV, and energies are taken to zero width. It was relaxed on 4×4×1 k-points, and its energy is on 10×10×2. Each final structure was run with and without spin, on the coarser mesh, and the lower state kept. PBEsol and RPBE repeated the main sites as single points on r²SCAN's structures, at 390 and 390 eV. The structures were scaled by 1.007 for PBEsol and 1.018 for RPBE, which brings the pure host to that functional's own volume. There is no spin–orbit coupling, and no vibration or temperature. Neighbours are listed out to 3.44 Å, or to 1.22 times the nearest one's distance if that is more. The clean fault's and the perfect crystal's values are from smaller cells, with their own meshes and cutoffs.", "known_errors": "No segregation energy has been checked directly. The changes that they imply in an intrinsic fault's energy missed their check against four measured alloys of Cu and Ag, with 5 to 10% of solute: all fell, as measured, but the median error was 75% (8 mJ/m²), and the three of Cu fell too far. Wider or longer cells, or denser k-meshes, moved the energies of ten substitutional solutes in nonmagnetic elemental metals by 0.005 eV (5%) on average, and at most by 0.02. Larger cells weren't tried in compounds. A search with three times the starts and no symmetry changed one of 13 cases drawn at random, none of them an interstitial, by over 0.01 eV. That was Ni in TiN, by 0.06, which can leave its site in several directions. A metal's expansion is an estimate, corrected by the finer mesh's stress and a guessed stiffness, and can differ by 0.05 Å from its relaxed structure's. Any checks and tests that are quoted were made in another program, our DFT code, on like cells. On six nonmagnetic solutes in metals, the two programs' segregation energies differed on average by 0.005 eV (6%) in r²SCAN, and 0.006 (9%) in PBEsol and RPBE.", "doubts": ["Some of these results are doubtful; see the notes after them."], "segregation_energy_on_the_site_nearest_the_fault's_middle_eV": {"r2SCAN": -0.039, "PBEsol": -0.046, "RPBE": -0.048}, "agreement": "The methods agree on the sign. They span 0.009, or 20% of their mean size.", "sites": [{"height_ang": 0.0, "segregation_energy_eV": {"r2SCAN": -0.039, "PBEsol": -0.046, "RPBE": -0.048}, "r2SCAN": {"without_the_guest": {"stacking": "hexagonal", "neighbours_ang": "6 Al at 2.821, 6 Al at 2.838"}, "neighbours_ang": "6 Al at 2.854, 6 Al at 2.866", "move_off_the_site_ang": 0.0, "bader_charge_e": 0.6, "segregation_on_the_coarser_mesh_eV": -0.08}}, {"height_ang": -2.32, "segregation_energy_eV": {"r2SCAN": -0.019, "PBEsol": 0.027, "RPBE": 0.028}, "r2SCAN": {"without_the_guest": {"stacking": "cubic", "neighbours_ang": "9 Al at 2.820, 3 Al at 2.838"}, "neighbours_ang": "3 Al at 2.835, 6 Al at 2.859, 3 Al at 2.898", "move_off_the_site_ang": 0.09, "bader_charge_e": 0.6, "segregation_on_the_coarser_mesh_eV": -0.086}}, {"height_ang": -4.62, "segregation_energy_eV": {"r2SCAN": 0.078}, "r2SCAN": {"without_the_guest": {"stacking": "cubic", "neighbours_ang": "9 Al at 2.820, 3 Al at 2.824"}, "neighbours_ang": "9 Al at 2.851, 3 Al at 2.863", "move_off_the_site_ang": 0.01, "bader_charge_e": 0.6, "segregation_on_the_coarser_mesh_eV": 0.01}}, {"height_ang": -6.93, "segregation_energy_eV": {"r2SCAN": 0.068}, "r2SCAN": {"without_the_guest": {"stacking": "cubic", "neighbours_ang": "12 Al at 2.822"}, "neighbours_ang": "6 Al at 2.853, 6 Al at 2.860", "move_off_the_site_ang": 0.0, "bader_charge_e": 0.6, "segregation_on_the_coarser_mesh_eV": 0.022}}, {"height_ang": -9.24, "role": "the reference", "stands_at_eV": 0.0, "r2SCAN": {"without_the_guest": {"stacking": "cubic", "neighbours_ang": "12 Al at 2.821"}, "neighbours_ang": "6 Al at 2.852, 6 Al at 2.857", "move_off_the_site_ang": 0.0, "bader_charge_e": 0.6}}], "change_in_the_fault's_energy_for_each_percent_of_those_sites_mJ_per_m2": {"about": "It's an estimate for dilute guests spread at random, with no segregation. One part sums the energies on the 5 atomic planes of Al nearest the fault, and is uncertain by about 7.9, from the reference alone. The other is from the clean fault's energies in our DFT code under biaxial strains of ±2%, as each per cent changes the lattice by +0.158%, taken as alike along all axes.", "r2SCAN": 1.9, "its_parts": {"from_the_sites": 1.8, "from_the_lattice": 0.1}}, "relaxation_volume_at_the_reference_from_the_cell's_pressure_r2SCAN_ang3": 7.5, "clean_fault_r2SCAN": {"energy_mJ_per_m2": 64.7, "expansion_along_the_normal_ang": 0.02, "volume_for_each_site_ang3": 15.91}, "perfect_crystal_r2SCAN": {"space_group": "Fm-3m (225)", "unstrained_cell_to_which_the_indices_refer": {"a_ang": 3.989, "b_ang": 3.989, "c_ang": 3.989, "alpha": 90.0, "beta": 90.0, "gamma": 90.0}, "bulk_modulus_at_fixed_shape_and_sites_GPa": 93}, "structures_r2SCAN": {"about": "The atoms are those nearest the guest, in Å from it, with z along the fault's normal.", "cell_ang": [[8.462, -4.885, 0.0], [0.0, 9.771, 0.0], [0.0, 0.0, 36.941]], "at_a_height_of_0.0_ang": ["Hf 0.000 0.000 0.000", "Al 1.425 2.473 0.000", "Al 2.854 -0.003 0.000", "Al -1.429 -2.470 0.000", "Al 1.429 -2.470 0.000", "Al -2.854 -0.003 0.000", "Al -1.425 2.473 0.000", "Al -1.421 0.821 -2.350", "Al -1.421 0.821 2.350", "Al 0.000 -1.641 -2.350", "Al 0.000 -1.641 2.350", "Al 1.421 0.821 -2.350", "Al 1.421 0.821 2.350", "Al -2.841 -1.640 -2.341", "Al -2.841 -1.640 2.341", "Al 2.841 -1.640 -2.341", "Al 2.841 -1.640 2.341", "Al 0.000 3.281 -2.341", "Al 0.000 3.281 2.341", "Al -4.226 -2.440 0.000", "Al 0.000 4.879 0.000", "Al 4.226 -2.440 0.000", "Al 4.226 0.804 -2.342", "Al 4.226 0.804 2.342", "Al -2.809 3.258 -2.342", "Al -2.809 3.258 2.342", "Al -1.417 -4.062 -2.342", "Al -1.417 -4.062 2.342", "Al 1.417 -4.062 -2.342", "Al 1.417 -4.062 2.342"], "at_the_reference": ["Hf 0.000 0.000 0.000", "Al 1.426 2.470 0.000", "Al 2.852 0.000 0.000", "Al -1.426 -2.470 0.000", "Al 1.426 -2.470 0.000", "Al -2.852 0.000 0.000", "Al -1.426 2.470 0.000", "Al 1.423 0.822 -2.337", "Al -1.423 -0.822 2.337", "Al 1.423 -0.822 2.337", "Al 0.000 -1.644 -2.337", "Al 0.000 1.644 2.337", "Al -1.423 0.822 -2.337", "Al 2.839 1.639 2.325", "Al -2.839 -1.639 -2.325", "Al 0.000 -3.278 2.325", "Al 2.839 -1.639 -2.325", "Al -2.839 1.639 2.325", "Al 0.000 3.278 -2.325", "Al 0.000 -4.885 0.000", "Al -4.231 2.443 0.000", "Al -4.225 -0.804 2.327", "Al 2.809 3.257 -2.327", "Al -2.809 -3.257 2.327", "Al 4.225 0.804 -2.327", "Al -1.416 -4.061 -2.327", "Al 2.809 -3.257 2.327", "Al 1.416 -4.061 -2.327", "Al 4.225 -0.804 2.327", "Al -4.225 0.804 -2.327"]}, "notes_on_the_results": {"doubts": ["The two farthest sites differ by 0.068 eV, or 87% of the largest energy near the fault, so the reference is that uncertain."]}, "run_times": ["r²SCAN relaxation of the perfect crystal, in VASP (1 atoms): 258 s on 16 vCPUs (AMD EPYC).", "r²SCAN relaxation of a fault, with single points of it and of the perfect crystal, in VASP (16 atoms): 1,008 s on 32 vCPUs (AMD EPYC).", "a search of a guest's sites and forms on the learned potential PET-MAD (192 atoms): 81 s on 16 vCPUs (Intel Xeon).", "r²SCAN runs of the wide cell without a guest, in VASP, 2 runs (192 atoms): 4,285 to 6,340 s each on 32 vCPUs (AMD EPYC).", "r²SCAN relaxation and single point of a guest at one site, in VASP, 5 runs (192 atoms): 4,552 to 10,380 s each on 32 vCPUs (AMD EPYC, Intel Xeon).", "PBEsol search for the perfect crystal's volume, in VASP (1 atoms): 50 s on 16 vCPUs (AMD EPYC).", "PBEsol single points on r²SCAN's structures, in VASP, 3 runs (192 atoms): 3,065 to 4,031 s each on 32 vCPUs (AMD EPYC).", "RPBE search for the perfect crystal's volume, in VASP (1 atoms): 55 s on 16 vCPUs (AMD EPYC).", "RPBE single points on r²SCAN's structures, in VASP, 3 runs (192 atoms): 3,784 to 4,341 s each on 32 vCPUs (AMD EPYC, Intel Xeon)."]}